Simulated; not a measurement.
{"formula": "CaMgZn11", "space_group": "C2/m", "property": "Bader charges", "method": {"name": "r²SCAN, with Bader's analysis of the density", "program": "our DFT code", "known_error": "In our tests on over 100 crystals, our DFT code's and VASP's mean charges of an element differed by 0.01 e in the median, and by about 0.3 e at most, in perchlorates, where our DFT code's match a calculation with all the electrons."}, "notes": ["Sites are numbered by element in the order of the structure's list, and are given only where an element's atoms differ by 0.05 e or more.", "A Bader charge is not an oxidation state: in a salt it's usually smaller, and in an alloy it also counts how the atoms share the space.", "Our own script averages the atoms' charges, and gives any maximum of the density on a bond between two like atoms of a non-metal or metalloid to those atoms.", "Electrons between the atoms, as in an electride, count as an atom's unless the density has a maximum there."], "structure": {"cell": {"a": 5.242, "b": 12.522, "c": 6.808, "beta": 111.91}, "sites": [["Ca", "2a", 0, 0, 0], ["Mg", "2c", 0, 0, 0.5], ["Zn", "2d", 0, 0.5, 0.5], ["Zn", "4e", 0.25, 0.25, 0], ["Zn", "8j", 0.1008, 0.388, 0.2171], ["Zn", "8j", 0.1849, 0.1802, 0.351]], "relaxed_in": "r²SCAN", "starting_structure": "a calculated one from the Alexandria database"}, "values": {"mean_charges_e": {"Ca": 1.35, "Mg": 1.53, "Zn": -0.26}, "charges_of_unlike_sites_e": {"Zn1": -0.48, "Zn2": -0.14, "Zn3": -0.33, "Zn4": -0.2}, "mean_basin_volumes_Å3": {"Ca": 14.0, "Mg": 5.8, "Zn": 17.0}}, "ground_state": {"method": "r²SCAN", "program": "our DFT code", "energy_above_hull_meV_per_atom": 82, "magnetic_order": "none"}, "run_times": {"this_property": ["Our DFT code, r²SCAN single point with Bader charges (13 atoms, 450 k-points): 24 s on 16 vCPUs (AMD EPYC)."]}}